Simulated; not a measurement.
{"formula": "KPaNb2O8", "space_group": "P-3m1", "property": "Bader charges", "method": {"name": "r²SCAN, with Bader's analysis of the density", "program": "our DFT code", "known_error": "In our tests on over 100 crystals, our DFT code's and VASP's mean charges of an element differed by 0.01 e in the median, and by about 0.3 e at most, in perchlorates, where our DFT code's match a calculation with all the electrons."}, "notes": ["Sites are numbered by element in the order of the structure's list, and are given only where an element's atoms differ by 0.05 e or more.", "A Bader charge is not an oxidation state: in a salt it's usually smaller, and in an alloy it also counts how the atoms share the space.", "Our own script averages the atoms' charges, and gives any maximum of the density on a bond between two like atoms of a non-metal or metalloid to those atoms.", "The values leave out spin–orbit coupling.", "The remaining notes are on the crystal's structure and ground state.", "Few compounds of Pa have been made, so a missing competing phase is likelier than usual.", "Where empty 5f levels set the gap, that in r²SCAN can be far narrower than a hybrid functional's, and we haven't tested it against measurement.", "With spin–orbit coupling a gap in r²SCAN is usually too narrow, so it needn't be nearer the real one than the gap without."], "structure": {"cell": {"a": 6.047, "c": 7.315}, "sites": [["K", "1a", 0, 0, 0], ["Pa", "1b", 0, 0, 0.5], ["Nb", "2d", "1/3", "2/3", 0.2327], ["O", "2d", "1/3", "2/3", -0.006], ["O", "6i", 0.163, 0.837, 0.3179]], "relaxed_in": "r²SCAN", "starting_structure": "a calculated one from the Alexandria database"}, "values": {"mean_charges_e": {"K": 0.89, "Pa": 3.08, "Nb": 2.71, "O": -1.17}, "charges_of_unlike_sites_e": {"O1": -1.05, "O2": -1.21}, "mean_basin_volumes_Å3": {"K": 20.6, "Pa": 16.0, "Nb": 12.2, "O": 20.0}}, "ground_state": {"method": "r²SCAN", "program": "our DFT code", "energy_above_hull_meV_per_atom": 122, "magnetic_order": "none"}, "notes_on_the_results": {"notes": ["The basins leave out 4% of the cell, where the density is under 0.001 electrons per bohr³."]}, "run_times": {"this_property": ["Our DFT code, r²SCAN single point with Bader charges (12 atoms, 180 k-points): 20 s on 4 vCPUs (Intel Xeon)."]}}